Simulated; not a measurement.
{"formula": "Mg5Te4Se", "space_group": "P3m1", "property": "refractive index and optical absorption", "method": {"name": "r²SCAN+rVV10 by independent particles, moved to HSE06's gap, without excitons, local fields, phonons or spin–orbit coupling", "program": "dft", "known_error": "In our tests on 54 crystals with direct gaps over 1.2 eV, it missed the refractive index measured below the gap by 3% on average, while Abbe numbers were about a quarter too high, and absorption near the edge was often only half the measured."}, "notes": ["If p, d or f levels of Te form a band edge, spin–orbit coupling mixes them, which can brighten a weak or forbidden transition, though not one that parity forbids, and can shrink the spread between polarisations.", "The onsets share the error of HSE06's gap. In our tests on 150 semiconductors to which it gave 1 to 4 eV, HSE06 missed the measured gap by 0.3 eV on average, and was up to about 1 eV too narrow in ionic ones.", "The remaining notes are on the crystal's structure and ground state.", "The gap in r²SCAN+rVV10 is typically 20 to 30% too narrow, by our tests.", "With spin–orbit coupling a gap in r²SCAN+rVV10 is usually too narrow, so it needn't be nearer the real one than the gap without."], "caution": "Some of these results are doubtful; see the notes after them.", "values": {"refractive_index_at_long_wavelengths": 2.24, "electronic_permittivity": 5.03, "refractive_index_at_589_nm": 2.37, "refractive_index_at_589_nm_by_polarisation": {"across c": 2.36, "along c": 2.39}, "birefringence_at_long_wavelengths": 0.024, "birefringence_at_589_nm": 0.034, "abbe_number": null, "onset_of_direct_absorption_at_1_per_μm_eV": 3.04, "onset_above_band_gap_eV": 0.33, "onset_of_direct_absorption_at_10_per_μm_eV": 4.37, "direct_absorption_at_589_nm_per_μm": 0, "efficiency_of_an_ideal_solar_cell_0.5_μm_thick_by_direct_absorption_percent": 3.9}, "structure": {"cell": {"a": 4.49, "c": 36.491}, "sites": [["Mg", "1a", 0, 0, 0], ["Mg", "1a", 0, 0, 0.1911], ["Mg", "1a", 0, 0, 0.3821], ["Mg", "1a", 0, 0, 0.5881], ["Mg", "1a", 0, 0, 0.794], ["Mg", "1b", "1/3", "2/3", 0.0878], ["Mg", "1b", "1/3", "2/3", 0.2788], ["Mg", "1b", "1/3", "2/3", 0.4851], ["Mg", "1b", "1/3", "2/3", 0.691], ["Mg", "1b", "1/3", "2/3", 0.897], ["Te", "1a", 0, 0, 0.1145], ["Te", "1a", 0, 0, 0.3056], ["Te", "1a", 0, 0, 0.5115], ["Te", "1a", 0, 0, 0.7175], ["Te", "1a", 0, 0, 0.9234], ["Te", "1b", "1/3", "2/3", 0.4085], ["Te", "1b", "1/3", "2/3", 0.6145], ["Te", "1b", "1/3", "2/3", 0.8205], ["Se", "1b", "1/3", "2/3", 0.0175], ["Se", "1b", "1/3", "2/3", 0.2086]], "relaxed_in": "r²SCAN+rVV10", "starting_structure": "a calculated one from the Alexandria database"}, "ground_state": {"method": "r²SCAN+rVV10", "program": "dft", "energy_above_hull_meV_per_atom": 19, "magnetic_order": "none"}, "notes_on_the_results": {"notes": ["Every transition is moved up by 0.28 eV, which makes the least direct gap 2.71 eV, as in HSE06. That is also its band gap.", "The transition across r²SCAN+rVV10's least direct gap, at Γ, is weak: its Kane energy 2|p|²/m is 0.51 eV, as a mean over polarisations (0.77 across c and 0.00 along c). That is summed over the 2 transitions within about 0.03 eV of the lowest. The first transition at that point whose mean Kane energy is 1 eV or more lies 0.26 eV higher.", "Direct absorption that is under 1 per μm, but can still matter in a thick piece, begins at the least direct gap of 2.71 eV.", "Some polarisation reaches 1 per μm at 3.00 eV, and at 3.29 eV all of them do, a spread of 0.30 eV. By axis, it is first reached at 3.29 eV across c and 3.00 eV along c.", "Up to 10 eV, the mean ε₂, smoothed, has a peak of 14 at 5.3 eV.", "The mean index rises by 0.1046 from 656 to 486 nm, for an Abbe number of 13.1, which doesn't count, since the crystal absorbs at or near those wavelengths.", "Sunlight (AM1.5G) offers 3.9 mA/cm² above the band gap of 2.71 eV, of which a film 500 nm thick on a mirror, with no reflection at its front, absorbs 1.8. With only the radiative loss of a perfect absorber with that gap, a film's efficiency would be 3.9%.", "Spin–orbit coupling, which is left out, narrows the least direct gap by 0.29 eV, and may move the onsets by as much."]}, "run_times": {"this_property": ["HSE06 single point (20 atoms, 25 k-points): 43 s on 16 vCPUs (AMD EPYC).", "r²SCAN+rVV10 single point with independent-particle optics, 2 runs (20 atoms, 49 k-points): 3.3 min (1 k-point for the optics, 39 empty bands) and 62 min (110 empty bands) on 4 vCPUs (Intel Xeon).", "Together these used 4.5 vCPU-hours."]}}